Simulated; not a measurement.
{"formula": "RbYS2", "space_group": "R-3m", "property": "electric field gradients and quadrupole couplings", "method": {"name": "r²SCAN+rVV10", "program": "dft", "known_error": "In our tests on 74 crystals, 83 quadrupole couplings of various elements lay typically 10% from the measured ones, and within 25% four times in five, though small ones can be far off."}, "notes": ["The gradients are for atoms at rest. Vzz is the tensor's principal value of largest size. A coupling is the size of eQVzz/h, for the isotope's tabulated quadrupole moment Q (Stone, IAEA, INDC(NDS)-0833, 2021).", "The remaining notes are on the crystal's structure and ground state.", "The gap in r²SCAN+rVV10 is typically 20 to 30% too narrow, by our tests."], "values": {"sites": {"Rb": {"Vzz_1e21_V_per_m2": -6.88, "asymmetry": 0.0, "Vzz_axis": "along c", "isotope": "87Rb", "quadrupole_coupling_size_MHz": 22.2, "highest_NQR_line_MHz": 11.1}, "Y": {"Vzz_1e21_V_per_m2": 2.17, "asymmetry": 0.0}, "S": {"Vzz_1e21_V_per_m2": -0.135, "asymmetry": 0.0, "isotope": "33S", "quadrupole_coupling_size_MHz": 0.227, "highest_NQR_line_MHz": 0.113}}}, "structure": {"cell": {"a": 4.046, "c": 22.828}, "sites": [["Rb", "3a", 0, 0, 0], ["Y", "3b", 0, 0, 0.5], ["S", "6c", 0, 0, 0.2313]], "relaxed_in": "r²SCAN+rVV10", "starting_structure": "a measured one from the Crystallography Open Database"}, "ground_state": {"method": "r²SCAN+rVV10", "program": "dft", "energy_above_hull_meV_per_atom": 0, "magnetic_order": "none"}, "run_times": {"this_property": ["r²SCAN+rVV10 single point with electric field gradients (4 atoms, 392 k-points): 8 s on 4 vCPUs (AMD EPYC)."]}}